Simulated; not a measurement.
{"formula": "ZnMoN2", "space_group": "P6_3/mmc", "property": "dielectric response", "method": {"name": "r²SCAN perturbation theory, at 0 K", "program": "dft", "known_error": "In our tests against measurements, in r²SCAN, electronic permittivities over 5, in transition metals' compounds, were typically 16% too high (12 crystals), and static ones from 20 to 40 were 16% off (20, mostly measured at room temperature)."}, "notes": ["In our tests on crystals that have gaps under 1.5 eV and no Pb or Bi, the electronic permittivity was up to 40% off.", "The indices and the reflectance, at normal incidence, hold well below the gap and above the vibrations, and the polarisability is by Clausius and Mossotti's relation. A single permittivity is a mean over directions, and the single index and the reflectance follow from the mean electronic permittivity. The principal indices are listed lowest first, and the birefringence is their spread.", "Tensors have x along a and y in the plane of a and b, and a Born tensor is that of the atom at its site's listed position, with a row for each direction of the field.", "The listed frequencies are harmonic, at Γ and transverse, with each degenerate set given once. Stability away from Γ wasn't calculated."], "caution": "Some of these results are doubtful; see the notes after them.", "structure": {"cell": {"a": 2.905, "c": 10.694}, "sites": [["Zn", "2a", 0, 0, 0], ["Mo", "2c", "1/3", "2/3", 0.25], ["N", "4f", "1/3", "2/3", 0.6294]], "relaxed_in": "r²SCAN", "starting_structure": "a calculated one from the Open Quantum Materials Database"}, "values": {"static_permittivity": 30.2, "electronic_permittivity": 13.5, "ionic_permittivity": 16.7, "refractive_index": 3.67, "principal_refractive_indices": [3.061, 3.945, 3.945], "birefringence": 0.885, "reflectance_below_the_gap": 0.327, "electronic_polarisability_Å3_per_formula_unit": 7.52, "static_permittivity_tensor": [[36.0, 0, 0], [0, 36.0, 0], [0, 0, 18.5]], "electronic_permittivity_tensor": [[15.6, 0, 0], [0, 15.6, 0], [0, 0, 9.37]], "born_charges_e": [{"site": "Zn", "mean": 2.97, "tensor": [[2.6, 0, 0], [0, 2.6, 0], [0, 0, 3.72]]}, {"site": "Mo", "mean": 1.19, "tensor": [[1.44, 0, 0], [0, 1.44, 0], [0, 0, 0.67]]}, {"site": "N", "mean": -2.08, "tensor": [[-2.02, 0, 0], [0, -2.02, 0], [0, 0, -2.2]]}], "infrared_active_frequencies_cm-1": [101, 238, 528, 660], "permittivity_that_each_adds": [11.9, 2.52, 1.7, 0.54], "other_optical_frequencies_cm-1": [72, 81, 199, 244, 469, 472, 516, 716, 733, 739], "highest_polar_longitudinal_frequency_cm-1": 721}, "ground_state": {"method": "r²SCAN", "program": "dft", "energy_above_hull_meV_per_atom": 22, "magnetic_order": "none"}, "notes_on_the_results": {"notes": ["The k-mesh may be coarse for the vibrations. It wasn't refined further, since a small error in their forces would change the static permittivity by under 4%.", "Of the 16.7 that the ions add to the mean permittivity, 11.9 comes from the vibration at 101 cm⁻¹ (kinetic energy 65% Zn and 28% Mo), 2.52 from that at 238 cm⁻¹ (65% Zn and 26% Mo) and 1.70 from that at 528 cm⁻¹ (78% N and 22% Mo). The polar vibrations' mean frequency, weighted by what each adds and taken over inverse squares, is 117 cm⁻¹.", "The lowest optical vibration's kinetic energy is 78% Mo and 22% N, and the highest one's 84% N and 16% Mo.", "The structure's symmetry forbids piezoelectricity.", "The remaining notes are on the crystal's structure and ground state.", "Another structure of this formula, one from the Materials Project in space group P6_3mc, lies 15 meV per atom below the crystal.", "In r²SCAN, a gap as narrow as this crystal's is often half the real one, or less."]}, "run_times": {"this_property": ["r²SCAN DFPT Γ-point phonons, permittivity and Born charges with their ground state (8 atoms, 243 k-points, further k-points of its own for the field's response): 15 s on 16 vCPUs (AMD EPYC)."]}}